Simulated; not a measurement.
{"formula": "CdC6O4Cl2·3H2O", "space_group": "C2/c", "property": "spin–orbit splittings at the band edges", "method": {"name": "r²SCAN with spin–orbit coupling", "program": "dft", "known_error": "In our tests on 11 semiconductors with no atom heavier than tellurium, r²SCAN's split-off energies were typically 5% under the measured ones (in Carrier and Wei, arXiv:cond-mat/0403409), while its gaps are usually too narrow, and its spin splittings have had only one test against measurement (Sakano et al., arXiv:1205.3005)."}, "notes": ["The bands, and so the gap, were made self-consistent with spin–orbit coupling, with no atom moved.", "The crystal has an inversion, which with time reversal keeps every level twofold, so no band's spins are split.", "Coordinates of k are in the reciprocal axes of the conventional cell.", "The remaining notes are on the crystal's structure and ground state.", "The gap of an oxide of Zn, Cd, In or tetravalent Sn in r²SCAN+rVV10 is often half the real one."], "structure": {"cell": {"a": 4.727, "b": 14.462, "c": 14.026, "beta": 91.37}, "sites": [["Cd", "4e", 0, 0.1089, 0.25], ["H", "8f", 0.1244, 0.2004, 0.7896], ["H", "8f", 0.1015, 0.4981, 0.8552], ["H", "8f", 0.1839, 0.0706, 0.6929], ["C", "8f", 0.0369, 0.3197, 0.4813], ["C", "8f", 0.0624, 0.2462, 0.4178], ["C", "8f", 0.2006, 0.325, 0.5655], ["O", "4e", 0, 0.8386, 0.25], ["O", "8f", 0.0995, 0.2331, 0.1533], ["O", "8f", 0.1644, 0.3837, 0.6298], ["O", "8f", 0.2155, -0.0065, 0.173], ["Cl", "8f", 0.2239, 0.4014, 0.0405]], "relaxed_in": "r²SCAN+rVV10", "starting_structure": "a measured one from the Crystallography Open Database"}, "values": {"r²SCAN_gap_without_the_coupling_eV": 1.37, "r²SCAN_gap_with_the_coupling_eV": 1.37, "valence_top_at": "near k = (0.43, 0.73, −0.17)", "conduction_bottom_at": "zone-boundary point k = (0, 1, 0)", "valence_spin_splitting_meV": 0, "valence_spin_splitting_coefficient_α_eV_Å": 0, "conduction_spin_splitting_meV": 0, "conduction_spin_splitting_coefficient_α_eV_Å": 0}, "ground_state": {"method": "r²SCAN+rVV10", "program": "dft", "energy_above_hull_meV_per_atom": 218, "magnetic_order": "none"}, "notes_on_the_results": {"notes": ["Without the coupling, neither edge is a threefold level that lies clear of the other bands, so no split-off energy is given.", "The remaining notes are on the crystal's structure and ground state.", "Its volume ends 5% smaller than in the measured structure from which it began. The calculation leaves out thermal and zero-point expansion."]}, "run_times": {"this_property": ["r²SCAN single point, 2 runs (44 atoms): 7 s (24 k-points) and 19 s (80 k-points) on 16 vCPUs (AMD EPYC).", "r²SCAN single point with band energies, 3 runs (44 atoms, 24 k-points): from 14 s (bands at 56 k-points) to 15 s (bands at 48 k-points) on 16 vCPUs (AMD EPYC), summing to 43 s.", "r²SCAN+SOC single point with band energies (44 atoms, 24 k-points, with a search for the band edges over many further k-points): 32 s on 16 vCPUs (AMD EPYC).", "Together these used 27 vCPU-minutes."]}}